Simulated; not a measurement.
{"formula": "Hf3TiSb2", "space_group": "Immm", "property": "surface energy and work function", "of": {"face": "(0 1 1)", "termination": "half a plane of Ti, with Sb at 0.56 Å beneath it as cut"}, "method": {"name": "r²SCAN on a slab", "program": "dft"}, "notes": ["The cut leaves half of one plane on each side, and a face that ends in a whole plane can have very different values.", "The cut breaks 19.3 Hf–Sb (2.93 to 2.97 Å), 12.9 Hf–Ti (2.88 to 3.39 Å), 6.4 Hf–Hf (3.70 to 3.72 Å) and 6.4 Ti–Sb (2.87 Å) bonds per nm², for the two new faces together.", "The slab is bare and stoichiometric. A learned potential (PET-OMat) chose its cut and starting positions, from which r²SCAN relaxed it.", "The values leave out spin–orbit coupling."], "caution": "Some of these results are doubtful; see the notes after them.", "values": {"surface_energy_J_per_m2": null, "work_function_eV": null}, "structure": {"cell": {"a": 3.912, "b": 4.217, "c": 15.302}, "sites": [["Hf", "2a", 0, 0, 0], ["Hf", "4j", 0.5, 0, 0.1735], ["Ti", "2c", 0.5, 0.5, 0], ["Sb", "4j", 0.5, 0, 0.3628]], "relaxed_in": "r²SCAN", "starting_structure": "a calculated one from the Alexandria database", "slab": {"atoms": 36, "thickness_A": 12.2, "surface_cell": {"a": 7.83, "b": 8.17, "gamma": 76.2}}}, "ground_state": {"method": "r²SCAN", "program": "dft", "energy_above_hull_meV_per_atom": 4, "magnetic_order": "antiferromagnetic"}, "notes_on_the_results": {"notes": ["The slab, or the cell that it's set against, may not have kept the crystal's state of spins and orbitals. So its figures are unreliable, and none is given as a value.", "The remaining notes are on the crystal's structure and ground state.", "Only some starts reach its moments, and DFT often gives such a metal moments that the real one lacks, so this one's may not be real."], "on_the_method": {"known_error": "None applies, since it gives no value."}}, "run_times": {"this_property": ["The learned potential PET-OMat, first guess at the structure, which DFT may not use (12 atoms): 14 s on 4 vCPUs (AMD EPYC).", "The learned potential PET-OMat, screening and relaxations of candidate slabs, 3 runs (at most 96 atoms): from 68 s (1 face) to 4.0 min (12 faces) on 16 vCPUs (AMD EPYC), summing to 6.4 min.", "r²SCAN relaxation in a fixed cell, 7 runs (spin-polarised, cell with vacuum): from 3.8 min (24 atoms, 45 k-points, 4 steps) to 35 min (36 atoms, 25 k-points, 10 steps) on 16 vCPUs (Intel Xeon), summing to 2.2 h.", "r²SCAN single point, 11 runs (spin-polarised): from 1.7 min (24 atoms, 91 k-points, cell with vacuum) to 21 min (48 atoms, 49 k-points, cell with vacuum) on 16 vCPUs (Intel Xeon), summing to 1.9 h.", "Together these used 67 vCPU-hours.", "These runs were for 7 cuts of its faces together."]}}